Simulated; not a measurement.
{"series": "Single impacts of an atom at 5 eV on amorphous SiO₂ with 1.4 free OH per nm², along the normal, aimed at a point 0.1 Å from the highest Si atom", "what_changes": "the projectile", "about": "These values are gathered from the members' own records, and the series may have further members that aren't given here. A pair of members is compared in the methods that have both. The methods disagree on it if two put it in opposite orders, each by more than any stated margin, and it's otherwise too close to tell if one is within that margin. Signs are counted likewise. A percentage is null where the mean size is within the margin. Agreement between methods doesn't show that they're right.", "quantities": [{"quantity": "the share of its energy that the projectile takes away, in %", "methods_and_checks": ["Each value is from one trajectory of a neutral atom into a slab at rest, by Born–Oppenheimer dynamics in VASP in the functional that is named. It hasn't been checked against measurements. The periodic cells are small, which can change what leaves and the damage. Such cells were tested against much larger ones with Ar, on a learned potential. Where either cell lost an atom off its top, both lost as many in about 70%. The counts of broken bonds differed by 28% of their mean. Bonds are judged by distance."], "members": [{"member": "H", "note": "In r²SCAN: The H is reflected, and keeps 4.40 eV (88.0% of its energy). Nothing else leaves within 79 fs. No bond is left broken or new. Its own record lists a doubt.", "r²SCAN": 88.0}, {"member": "O", "note": "In r²SCAN: The O is reflected, and keeps 0.44 eV (8.8% of its energy). Nothing else leaves within 170 fs. No bond is left broken or new. Its own record lists a doubt."}, {"member": "F", "note": "In r²SCAN: The F stays, and once relaxed lies 0.4 Å beneath the host's top, bonded to 1 Si (1.58 Å). Knocked off the top: OH. Once relaxed, atoms of the slab that have moved by over 1 Å: 1 H (it began 0.5 Å beneath the host's top). The furthest move is 1.37 Å. Bonds between its remaining atoms that are broken: none. New ones: none. Its own record lists a doubt.", "r²SCAN": 0.0}, {"member": "Cl", "note": "In r²SCAN: The Cl is reflected, and keeps 0.13 eV (2.7% of its energy). Nothing else leaves within 477 fs. No bond is left broken or new. Its own record lists a doubt.", "r²SCAN": 2.7}]}, {"quantity": "the projectile's greatest depth beneath the host's highest atom, in Å", "methods_and_checks": ["Each value is from one trajectory of a neutral atom into a slab at rest, by Born–Oppenheimer dynamics in VASP in the functional that is named. It hasn't been checked against measurements."], "members": [{"member": "H", "note": "Its own record lists a doubt.", "r²SCAN": -0.14}, {"member": "O", "note": "Its own record lists a doubt.", "r²SCAN": -0.46}, {"member": "F", "note": "Its own record lists a doubt.", "r²SCAN": 0.84}, {"member": "Cl", "note": "Its own record lists a doubt.", "r²SCAN": -0.78}]}, {"quantity": "the greatest kinetic energy of any of the slab's atoms, in eV", "methods_and_checks": ["Each value is from one trajectory of a neutral atom into a slab at rest, by Born–Oppenheimer dynamics in VASP in the functional that is named. It hasn't been checked against measurements."], "members": [{"member": "H", "note": "Its own record lists a doubt.", "r²SCAN": 0.22}, {"member": "O", "note": "Its own record lists a doubt.", "r²SCAN": 1.28}, {"member": "F", "note": "Its own record lists a doubt.", "r²SCAN": 1.66}, {"member": "Cl", "note": "Its own record lists a doubt.", "r²SCAN": 1.57}]}, {"quantity": "the potential energy at the step with the greatest force on the projectile, in eV", "methods_and_checks": ["Single points in VASP on structures from one r²SCAN trajectory for each member, counted from the slab at rest and the projectile far away. All the methods share those structures, and what an impact leaves is partly chance, so their agreement doesn't make a jump between members a trend. No such energy has been checked against a measurement."], "members": [{"member": "H", "note": "Its own record lists a doubt.", "r²SCAN": 4.4, "r²SCAN+rVV10": 4.38, "PBEsol": 4.21, "RPBE": 4.56}, {"member": "O", "note": "Its own record lists a doubt.", "r²SCAN": 2.55, "r²SCAN+rVV10": 2.48, "PBEsol": 1.94, "RPBE": 2.8}, {"member": "F", "note": "Its own record lists a doubt.", "r²SCAN": 1.88, "r²SCAN+rVV10": 1.81, "PBEsol": 1.46, "RPBE": 2.35}, {"member": "Cl", "note": "Its own record lists a doubt.", "r²SCAN": 2.5, "r²SCAN+rVV10": 2.39, "PBEsol": 2.06, "RPBE": 2.88}], "agreement": {"margin": 0.2, "all methods": {"on_each_member's_sign": {"agree": 4, "disagree": 0}, "on_each_pair's_order": {"agree": 5, "disagree": 0, "too_close_to_tell": 1}}, "r²SCAN+rVV10 against r²SCAN": {"on_each_member's_sign": {"agree": 4, "disagree": 0}, "on_each_pair's_order": {"agree": 5, "disagree": 0, "too_close_to_tell": 1}, "mean_difference": -0.0675, "mean_absolute_difference_as_percent_of_the_mean_size": 2.4, "mean_absolute_difference_in_changes_between_members_as_percent_of_their_mean_size": 3.5}, "PBEsol against r²SCAN": {"on_each_member's_sign": {"agree": 4, "disagree": 0}, "on_each_pair's_order": {"agree": 5, "disagree": 0, "too_close_to_tell": 1}, "mean_difference": -0.415, "mean_absolute_difference_as_percent_of_the_mean_size": 14.7, "mean_absolute_difference_in_changes_between_members_as_percent_of_their_mean_size": 16.8}, "RPBE against r²SCAN": {"on_each_member's_sign": {"agree": 4, "disagree": 0}, "on_each_pair's_order": {"agree": 5, "disagree": 0, "too_close_to_tell": 1}, "mean_difference": 0.315, "mean_absolute_difference_as_percent_of_the_mean_size": 11.1, "mean_absolute_difference_in_changes_between_members_as_percent_of_their_mean_size": 13.9}}}]}